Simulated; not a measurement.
{"formula": "Rb2BaHg2S4", "space_group": "C2/m", "property": "effective masses", "method": {"name": "r²SCAN+rVV10 without spin–orbit coupling or phonons, as the bare bands' conductivity masses, averaged over each edge's carriers at 300 K", "program": "The DFT code and BoltzTraP2 26.3.1", "known_error": "In our tests against HSE06 with spin–orbit coupling, r²SCAN's mean masses were 8% off for the electrons of 12 semiconductors and 13% off for the holes of nine, which were mostly too light."}, "notes": ["A carrier's mass is the harmonic mean over directions.", "The distance to the next band is the least at one k-point, among the states within 0.1 eV of the edge.", "Spin–orbit coupling on its heavy atoms can change the masses markedly.", "Coordinates of k are in the reciprocal axes of the conventional cell.", "The remaining notes are on the crystal's structure and ground state.", "The gap in r²SCAN+rVV10 is typically 20 to 30% too narrow, by our tests."], "values": {"electron_mass_mₑ": 0.3, "electron_masses_by_direction_mₑ": {"along b": 0.23, "at 29° from the normal to the ab plane": 0.33, "at 8° from [10−1]": 0.38}, "electron_density_of_states_mass_mₑ": 0.29, "effective_density_of_conduction_states_at_300_K_per_cm3": 4e+18, "conduction_bottom_at": "Γ", "distance_to_the_next_conduction_band_eV": 0.59, "hole_mass_mₑ": 1.5, "hole_masses_by_direction_mₑ": {"along c": 0.95, "along b": 1.2, "normal to the bc plane": 19}, "hole_density_of_states_mass_mₑ": 5.9, "effective_density_of_valence_states_at_300_K_per_cm3": 3.6e+20, "valence_top_at": "near k = (0.05, 0.13, 0)", "distance_to_the_next_valence_band_eV": 0.0}, "structure": {"cell": {"a": 16.564, "b": 4.312, "c": 8.017, "beta": 110.87}, "sites": [["Rb", "4i", 0.1262, 0, 0.5527], ["Ba", "2a", 0, 0, 0], ["Hg", "4i", 0.3322, 0, 0.0173], ["S", "4i", 0.2113, 0, 0.1845], ["S", "4i", 0.4757, 0, 0.2573]], "relaxed_in": "r²SCAN+rVV10", "starting_structure": "a calculated one from the Alexandria database"}, "ground_state": {"method": "r²SCAN+rVV10", "program": "dft", "energy_above_hull_meV_per_atom": 43, "magnetic_order": "none"}, "run_times": {"this_property": ["r²SCAN+rVV10 single point with band energies, 6 runs (9 atoms, 36 k-points): from 9 s (bands at 255 k-points) to 14 s (bands at 320 k-points) on 16 vCPUs (Intel Xeon), summing to 71 s.", "r²SCAN+rVV10 single point with band energies (9 atoms, 36 k-points, bands at 1 k-point): 11 s on 4 vCPUs (Intel Xeon).", "BoltzTraP2, band interpolation and Boltzmann transport (9 atoms, 5 bands, 693 irreducible k-points): 23 s on 4 vCPUs (Intel Xeon).", "Together these used 21 vCPU-minutes."]}}